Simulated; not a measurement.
{"formula": "Ag2SnSe3", "space_group": "Imm2", "property": "plasma frequency and Fermi velocity", "method": {"name": "r²SCAN+rVV10", "program": "The DFT code and BoltzTraP2 26.3.1", "known_error": "In our tests on 28 metals, its plasma frequencies missed the measured ones by 13% in the median and were mostly too high, most of all in the magnets Fe and FeSn, at 1.7 and 2.6 times the measured."}, "notes": ["The remaining notes are on the crystal's structure and ground state.", "r²SCAN+rVV10 puts Cu's and Ag's filled d levels too high, so such a compound's gap is typically 0.6 to 1.1 eV too narrow, and can close."], "caution": "Some of these results are doubtful; see the notes after them.", "values": {"plasma_frequency_eV": null, "rms_fermi_velocity_1e5_m_per_s": null, "resistivity_times_mean_free_path_1e-16_ohm_m2": null}, "structure": {"cell": {"a": 4.211, "b": 12.637, "c": 6.164}, "sites": [["Ag", "4d", 0, 0.3357, 0], ["Sn", "2a", 0, 0, 0.0333], ["Se", "2b", 0, 0.5, 0.2702], ["Se", "4d", 0, 0.1678, 0.2505]], "relaxed_in": "r²SCAN+rVV10", "starting_structure": "a calculated one from the Open Quantum Materials Database"}, "ground_state": {"method": "r²SCAN+rVV10", "program": "dft", "energy_above_hull_meV_per_atom": 34, "magnetic_order": "none"}, "notes_on_the_results": {"notes": ["BoltzTraP2 interpolated the bands from 1455 irreducible k-points. The sums over the Fermi surface are at 300 K, without spin–orbit coupling. The plasma frequency is Drude's, unscreened. All electrons are taken to have one mean free path λ, which isn't calculated. Correlations that make electrons heavier are left out. The figures below failed a check, so they are only a guide, and aren't given as values.", "The plasma frequency is 0.61 eV along a, 0.36 along c and 0.26 along b, with a root mean square of 0.44. The root-mean-square velocity is 2.72 × 10⁵ m/s.", "The resistivity times λ is 412 × 10⁻¹⁶ Ω m² along a, 1300 along c and 2700 along b, with a harmonic mean of 836. A product of over 999 isn't given as a value, since it is only rough, and the k-mesh's noise can make it far too low.", "These figures aren't settled: between the two densest k-meshes that were used, the lowest, the middle and the highest plasma frequency differ by 0.03, 0.02 and 0.05 eV, and their root mean square by 8%.", "The remaining notes are on the crystal's structure and ground state.", "Another structure of this formula, one built by analogy in space group Cc, lies 16 meV per atom below the crystal."]}, "run_times": {"this_property": ["r²SCAN+rVV10 single point with band energies (6 atoms, 320 k-points, bands at 93 k-points): 57 s on 4 vCPUs (Intel Xeon).", "r²SCAN+rVV10 single point with band energies, 6 runs (6 atoms, 320 k-points): from 17 s (bands at 210 k-points) to 1.9 min (bands at 1,455 k-points) on 16 vCPUs, summing to 4.7 min.", "BoltzTraP2, band interpolation and Boltzmann transport, 4 runs (6 atoms, 3 bands): from 2 s (93 irreducible k-points) to 10 s (1,455 irreducible k-points) on 4 vCPUs (Intel Xeon), summing to 17 s.", "Together these used 80 vCPU-minutes."]}}